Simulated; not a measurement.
{"material": "ZrO2 with Ga on 6.25% of the cation sites and Ta on 6.25% of the cation sites, stress-free", "series": ["Fluorite oxides with 2 Ga on cation sites and 2 Ta on cation sites, in a cell of 32 formula units, stress-free: the host changes", "ZrO2 with 2 X on cation sites and 2 Ta on cation sites, in a cell of 32 formula units, stress-free: the element X changes", "ZrO2 with 2 Ga on cation sites and 2 X on cation sites, in a cell of 32 formula units, stress-free: the element X changes", "ZrO2 with n Ga on cation sites and n Ta on cation sites, in a cell of 32 formula units, stress-free: the number n changes"], "method": "Plane-wave PAW DFT in our DFT code, with static nuclei, in a neutral periodic cell of 32 formula units, Zr28Ga2Ta2O64. Structures were searched with the learned potential PET-MAD, which also proposed the steps, and relaxed on r²SCAN+rVV10's forces at the k-point (¼, ¼, ¼). Values in r²SCAN, PBEsol and LDA are each relaxed again in that functional, on its own lattice, and HSE06's are single points on the r²SCAN+rVV10 structures. Energies, gaps and charges are taken on four k-points that include Γ, after a search for lower electronic states, which also tries spin in the main method, and in the others if the gap is narrow. A gap is between the last filled and the first empty level there, a defect's included. The smooth cutoff is centred at 570 eV, or 510 eV in HSE06. The cell's edges are free and its angles held. The polar phase's long axis is a, its polar and spacer layers alternate along b, and its polar axis is c. Space groups are those of the pure oxides. The starting state was tested for a plateau by relaxing its atoms further, towards 0.001 eV/Å, and then its cell if they moved, and any fall of over 0.5 meV per formula unit was kept. The reversed states and any minimum on a route weren't tested so. The cations are in one fixed quasi-random arrangement. Coordinations are Hoppe's effective ones, with their weighted bond lengths. The dopants' and vacancies' sites aren't searched again in the reversed state, so it can differ in energy. Uniform reversal is a climbing elastic band on which the rows of anions along c are held in step, as is the ions' net shift along a and b. The atoms are otherwise free. A barrier is its top over the starting state. That top wasn't tested for a second unstable direction, so a lower way may lie beside it. The polarisation is half the charge that a reversal moves along c, by Berry phases. Those phases, and the images' and the reversed state's energies, are at (¼, ¼, ¼). The steepest slope is the field along c at which the band's own path would run downhill throughout. Nothing is relaxed in a field, so it only estimates the intrinsic coercive field. Real films switch by nuclei and moving walls, at lower fields. The free path holds no atoms, and its barrier depends on the cell's size. It was searched with PET-MAD, on which its way between the saddles rests. The other methods have only the saddle that is highest in the main one.", "known_errors": ["The checks against measurements give mean differences, for r²SCAN+rVV10 unless another method is named. Our marks were set beforehand. A value's is in brackets, and changes between compositions or stresses have to be within 50% of their size, with 80% going the right way.", "The polarisation by the tetragonal route, against spontaneous ones inferred from Y-doped HfO2 films: 12% off on 3 values (mark 20%). This met our marks.", "That polarisation, against √3 times the remanent one of (111) HfO2 films with Ce, Y or Zr: 2.1 times as large on 5 values (mark 20%); the changes are 46% off; 2 of 2 go the right way. This missed our marks. A remanent value counts only the part of a film that is polar and switches.", "The steepest slope of a uniform reversal's energy against its polarisation, on the route where it's least, against the coercive fields along c of (111) HfO2 films with Ce, Y or Zr: 7.7 times as large on 5 values (mark 50%). This missed our marks. Films switch by nuclei and moving walls.", "Barriers have no measured values. Other dopants weren't checked, nor the effects of vacancies or strain.", "VASP's r²SCAN+rVV10 differs by 4% on 22 barriers (of 74 meV per formula unit on average).", "In undoped crystals, on 24 barriers (of 106 meV per formula unit on average), the differences from the RPA are 5% for r²SCAN+rVV10, 7% for r²SCAN, 5% for PBEsol, 9% for LDA and 12% for HSE06.", "The free path is searched twice, the second time harder, and the lower sound one is kept. ", "Our DFT code warns that the Berry phases' mesh is coarse, but 2×2×4 k-points changed 15 polarisations by 0.3% at most.", "Another quasi-random arrangement of the dopants changed 48 uniform barriers by 11% on average, and 37 meV per formula unit at most."], "doubts": ["Some of these results are doubtful; see the notes after them."], "starting_state": {"r²SCAN+rVV10": {"a_b_c_A": [5.273, 5.03, 5.063], "volume_per_cation_site_A3": 33.57, "by_element": {"Ga": {"coordination": 5.5, "bond_A": 2.014, "bader_charge_e": 2.02}, "Zr": {"coordination": 6.6, "bond_A": 2.139, "bader_charge_e": 2.69}, "Ta": {"coordination": 6.4, "bond_A": 2.035, "bader_charge_e": 3.04}, "O": {"coordination": 3.3, "bond_A": 2.123, "bader_charge_e": -1.33}}, "mean_anion_shifts_from_fluorite_A": {"tetragonal_along_a": 0.376, "polar_along_c": 0.258, "antipolar_along_c": 0.268}}, "gap_eV": {"r²SCAN+rVV10": 4.2, "HSE06": 5.33}}, "uniform_reversal": {"by the tetragonal structure": {"motion": "The threefold oxygens go back through their fluorite sites, and the same layers end polar.", "barrier_meV_per_formula_unit": {"r²SCAN+rVV10": 23.7, "r²SCAN": 21.7, "PBEsol": 24.5, "HSE06": 21.1}, "polarisation_uC_per_cm2": {"r²SCAN+rVV10": 48.6, "r²SCAN": 45.7, "PBEsol": 49.6, "LDA": 52.4}, "steepest_slope_as_a_field_there_and_back_MV_per_cm": {"r²SCAN+rVV10": [6.0, 7.2], "r²SCAN": [5.5, 6.6], "PBEsol": [5.3, 7.5], "LDA": [7.2, 8.0]}, "reversed_state's_energy_meV_per_formula_unit": {"r²SCAN+rVV10": 2.4, "r²SCAN": 2.6, "PBEsol": 2.4, "LDA": 2.4}, "r²SCAN+rVV10": {"tetragonal_minimum": "yes", "anions'_mean_travel_against_the_cations_A": 0.518, "effective_charge_of_an_anion_over_that_travel_e": -1.97, "images": {"charge_switched_uC_per_cm2": [0.0, 6.3, 12.7, 20.0, 26.9, 35.2, 45.1, 56.4, 66.0, 74.3, 83.0, 90.3, 97.3], "energy_meV_per_formula_unit": [0.0, 3.5, 10.0, 13.4, 11.4, 5.2, 1.2, 8.0, 19.6, 24.0, 18.7, 8.0, 2.4], "largest_force_left_eV_per_A": 0.03}}, "top": {"r²SCAN+rVV10": {"a_b_c_A": [5.265, 5.061, 5.068], "volume_per_cation_site_A3": 33.76, "by_element": {"Ga": {"coordination": 4.2, "bond_A": 1.926, "bader_charge_e": 2.0}, "Zr": {"coordination": 6.2, "bond_A": 2.127, "bader_charge_e": 2.69}, "Ta": {"coordination": 5.7, "bond_A": 2.008, "bader_charge_e": 3.03}, "O": {"coordination": 3.0, "bond_A": 2.105, "bader_charge_e": -1.33}}, "mean_anion_shifts_from_fluorite_A": {"tetragonal_along_a": 0.349, "polar_along_c": -0.133, "antipolar_along_c": -0.12}}, "gap_eV": {"r²SCAN+rVV10": 4.28, "HSE06": 5.42}}}, "with the layers changing roles": {"motion": "The spacer layers turn polar as the polar ones turn into spacers. Halfway is the Pbcn structure, or the tetragonal one where the antipolar shift vanishes.", "barrier_meV_per_formula_unit": {"r²SCAN+rVV10": 68.4, "r²SCAN": 42.0, "PBEsol": 71.0, "HSE06": 29.4}, "HSE06_along_the_band": {"about": "The r²SCAN+rVV10 top is image 6, where the start is 0. HSE06 was run on each inner image whose r²SCAN+rVV10 energy over the start is positive and exceeds 80% of HSE06's at that top, and its highest counts as its top. Its own path wasn't relaxed.", "energy_by_image_meV_per_formula_unit": {"2": 18.6, "3": 28.9, "4": 26.5, "5": 18.1, "6": 13.3, "7": 16.0, "8": 16.1, "9": 29.4, "10": 22.1, "11": 10.7}}, "another_way": "In r²SCAN+rVV10 this band keeps an antipolar shift halfway, as the Pbcn structure does. A second band to the same state, begun by the tetragonal structure, has a barrier of 31.6 meV per formula unit. So this route's other values aren't for the lowest way to that state.", "polarisation_uC_per_cm2": {"r²SCAN+rVV10": 48.2, "r²SCAN": 44.8, "PBEsol": 49.3, "LDA": 52.2}, "steepest_slope_as_a_field_there_and_back_MV_per_cm": {"r²SCAN+rVV10": [11.9, 9.9], "r²SCAN": [8.5, 6.8], "PBEsol": [12.3, 10.3]}, "reversed_state's_energy_meV_per_formula_unit": {"r²SCAN+rVV10": 8.7, "r²SCAN": 8.4, "PBEsol": 8.1, "LDA": 8.6}, "no_field": "In LDA the band takes another way, or is too irregular for one.", "antipolar_shift_near_halfway_A": {"r²SCAN+rVV10": 0.34, "r²SCAN": 0.34, "PBEsol": 0.33, "LDA": 0.03}, "r²SCAN+rVV10": {"anions'_mean_travel_against_the_cations_A": 0.514, "effective_charge_of_an_anion_over_that_travel_e": -1.97, "images": {"charge_switched_uC_per_cm2": [0.0, 10.5, 22.0, 31.9, 40.2, 46.9, 48.2, 49.7, 49.6, 60.9, 74.2, 86.2, 96.4], "energy_meV_per_formula_unit": [0.0, 9.4, 34.5, 56.9, 66.6, 68.1, 68.6, 68.3, 68.3, 62.3, 38.8, 17.3, 8.7], "largest_force_left_eV_per_A": 0.04}}, "top": {"r²SCAN+rVV10": {"a_b_c_A": [5.621, 4.973, 5.159], "volume_per_cation_site_A3": 36.05, "by_element": {"Ga": {"coordination": 5.6, "bond_A": 1.999, "bader_charge_e": 2.04}, "Zr": {"coordination": 5.7, "bond_A": 2.092, "bader_charge_e": 2.7}, "Ta": {"coordination": 5.7, "bond_A": 1.983, "bader_charge_e": 3.05}, "O": {"coordination": 2.8, "bond_A": 2.076, "bader_charge_e": -1.34}}, "mean_anion_shifts_from_fluorite_A": {"tetragonal_along_a": 0.544, "polar_along_c": 0.001, "antipolar_along_c": 0.344}}, "gap_eV": {"r²SCAN+rVV10": 4.6, "HSE06": 5.72}}}, "across the cation planes": {"motion": "The threefold oxygens go on through a plane of cations, by the Pbcm structure. That moves charge the opposite way to the other two routes.", "barrier_meV_per_formula_unit": {"r²SCAN+rVV10": 123.5, "r²SCAN": 138.1, "PBEsol": 127.4, "LDA": 123.2, "HSE06": 158.7}, "polarisation_uC_per_cm2": {"r²SCAN+rVV10": 72.7, "r²SCAN": 75.4, "PBEsol": 72.1, "LDA": 71.0}, "steepest_slope_as_a_field_there_and_back_MV_per_cm": {"r²SCAN+rVV10": [12.9, 12.3], "r²SCAN": [13.9, 13.5], "PBEsol": [13.2, 12.4], "LDA": [13.5, 12.1]}, "reversed_state's_energy_meV_per_formula_unit": {"r²SCAN+rVV10": 3.2, "r²SCAN": 2.9, "PBEsol": 3.3, "LDA": 3.0}, "r²SCAN+rVV10": {"anions'_mean_travel_against_the_cations_A": 0.753, "effective_charge_of_an_anion_over_that_travel_e": -2.02, "images": {"charge_switched_uC_per_cm2": [0.0, 8.1, 18.9, 33.5, 51.3, 71.2, 93.3, 112.1, 126.6, 137.6, 145.3], "energy_meV_per_formula_unit": [0.0, 6.9, 30.7, 68.8, 106.1, 123.6, 103.7, 65.9, 31.7, 8.6, 3.2], "largest_force_left_eV_per_A": 0.04}}, "top": {"r²SCAN+rVV10": {"a_b_c_A": [5.265, 4.968, 4.993], "volume_per_cation_site_A3": 32.65, "by_element": {"Ga": {"coordination": 5.5, "bond_A": 2.014, "bader_charge_e": 2.01}, "Zr": {"coordination": 6.2, "bond_A": 2.131, "bader_charge_e": 2.68}, "Ta": {"coordination": 5.8, "bond_A": 1.994, "bader_charge_e": 3.01}, "O": {"coordination": 3.0, "bond_A": 2.099, "bader_charge_e": -1.33}}, "mean_anion_shifts_from_fluorite_A": {"tetragonal_along_a": 0.369, "polar_along_c": 0.619, "antipolar_along_c": 0.618}}, "gap_eV": {"r²SCAN+rVV10": 4.18, "HSE06": 5.28}}}}, "easiest_uniform_route": {"r²SCAN+rVV10": "by the tetragonal structure", "r²SCAN": "by the tetragonal structure", "PBEsol": "by the tetragonal structure", "HSE06": "by the tetragonal structure", "note": "r²SCAN+rVV10 counts the second band with the layers changing roles. The other methods have only the first bands."}, "lowest_free_path_found": {"search": "PET-MAD relaxed 14 paths, towards 3 reversed states. The one that was kept, by its r²SCAN+rVV10 top, began as the route with the layers changing roles, taken as a moving front. It has 2 high summits in PET-MAD, of which r²SCAN+rVV10 refined 1. No path began from the second, lower band with the layers changing roles, which might have led to a lower one.", "barrier_meV_per_formula_unit": {"r²SCAN+rVV10": 17.5, "r²SCAN": 12.3, "PBEsol": 20.7, "LDA": 18.9, "HSE06": 12.4}, "r²SCAN+rVV10": {"barrier_eV_per_cell": 0.56, "barrier_over_the_lowest_uniform_one": 0.74, "rows_of_oxygen_at_the_top": {"under a fifth of the way": 1, "on their way": 9, "over four fifths of the way": 6}}, "top": {"r²SCAN+rVV10": {"a_b_c_A": [5.288, 5.053, 5.081], "volume_per_cation_site_A3": 33.94, "by_element": {"Ga": {"coordination": 4.6, "bond_A": 1.934, "bader_charge_e": 2.01}, "Zr": {"coordination": 6.2, "bond_A": 2.127, "bader_charge_e": 2.69}, "Ta": {"coordination": 5.6, "bond_A": 1.983, "bader_charge_e": 3.04}, "O": {"coordination": 3.0, "bond_A": 2.102, "bader_charge_e": -1.33}}, "mean_anion_shifts_from_fluorite_A": {"tetragonal_along_a": 0.365, "polar_along_c": -0.132, "antipolar_along_c": 0.146}}, "gap_eV": {"r²SCAN+rVV10": 4.38, "HSE06": 5.51}}}, "changes": {"from": "ZrO2, stress-free", "the barrier to uniform reversal by the tetragonal structure, in meV per formula unit": {"r²SCAN+rVV10": -18.5, "r²SCAN": -19.1, "PBEsol": -17.0, "HSE06": -20.0, "methods_agree_on_the_sign": "yes"}, "the barrier to uniform reversal with the layers changing roles, in meV per formula unit": {"r²SCAN+rVV10": -40.7, "r²SCAN": -37.2, "PBEsol": -37.0, "HSE06": -30.1, "methods_agree_on_the_sign": "yes among these, but there is no value in LDA", "note": "The other case's record lists a doubt on this."}, "the barrier to uniform reversal across the cation planes, in meV per formula unit": {"r²SCAN+rVV10": -5.6, "r²SCAN": -4.3, "PBEsol": -7.4, "LDA": -7.5, "HSE06": -5.1, "methods_agree_on_the_sign": "yes"}, "the barrier on the lowest free path found, in meV per formula unit": {"r²SCAN+rVV10": -24.7, "r²SCAN": -28.5, "PBEsol": -20.9, "LDA": -19.4, "HSE06": -28.5, "methods_agree_on_the_sign": "yes", "note": "The two paths lead to different reversed states, by different routes, which the methods can rank differently. The two paths differ in kind, as only one has its rows in step at its top."}, "the polarisation that reverses by the tetragonal structure, in μC/cm²": {"r²SCAN+rVV10": -5.1, "r²SCAN": -6.0, "PBEsol": -4.9, "LDA": -4.0, "methods_agree_on_the_sign": "yes"}, "the polarisation that reverses across the cation planes, in μC/cm²": {"r²SCAN+rVV10": 6.2, "r²SCAN": 7.6, "PBEsol": 5.9, "LDA": 4.9, "methods_agree_on_the_sign": "yes"}}, "r²SCAN+rVV10_structure_at_the_top_by_the_tetragonal_structure": {"cell_A": [[10.531, 0.0, 0.0], [0.0, 10.121, 0.0], [0.0, 0.0, 10.136]], "fractional_positions": {"Ga": "0.9915 0.9959 0.0203; 0.4924 0.5013 0.5225", "Zr": "0.9878 0.0075 0.5261; 0.0024 0.2367 0.2650; 0.0076 0.2369 0.7855; 0.9918 0.4980 0.0232; 0.9970 0.5043 0.5236; 0.0025 0.7562 0.2648; 0.0073 0.7499 0.7814; 0.2633 0.0087 0.2753; 0.2580 0.0023 0.7794; 0.2446 0.2451 0.0300; 0.2381 0.2450 0.5340; 0.2532 0.4976 0.7745; 0.2440 0.7471 0.0232; 0.2357 0.7533 0.5200; 0.4953 0.0030 0.0255; 0.4899 0.0045 0.5278; 0.5071 0.2515 0.2825; 0.5035 0.2588 0.7674; 0.4900 0.5031 0.0280; 0.5115 0.7404 0.2846; 0.7562 0.9970 0.2738; 0.7522 0.0077 0.7785; 0.7348 0.2450 0.0221; 0.7418 0.2476 0.5237; 0.7650 0.5004 0.2789; 0.7613 0.5036 0.7705; 0.7392 0.7434 0.0294; 0.7471 0.7464 0.5278", "Ta": "0.2572 0.5102 0.2823; 0.5082 0.7381 0.7724", "O": "0.1557 0.1288 0.1638; 0.1021 0.1273 0.4071; 0.1414 0.1147 0.6579; 0.1004 0.1060 0.9143; 0.0833 0.3567 0.1232; 0.1748 0.3753 0.3797; 0.0858 0.3591 0.6299; 0.1613 0.3527 0.8772; 0.1544 0.6132 0.1515; 0.1033 0.6197 0.3908; 0.1541 0.6149 0.6433; 0.1041 0.6123 0.8996; 0.0819 0.8596 0.1086; 0.1598 0.8659 0.3679; 0.0772 0.8556 0.6189; 0.1727 0.8468 0.8619; 0.4021 0.1383 0.1487; 0.3547 0.1432 0.3999; 0.3917 0.1337 0.6502; 0.3520 0.1272 0.9024; 0.3276 0.3995 0.1403; 0.4194 0.4106 0.3769; 0.3404 0.3821 0.6377; 0.4047 0.3847 0.8896; 0.3977 0.6419 0.1410; 0.3437 0.6443 0.3829; 0.4150 0.6346 0.6371; 0.3551 0.6369 0.8831; 0.3314 0.9004 0.1160; 0.4140 0.8920 0.3753; 0.3281 0.8947 0.6204; 0.4229 0.8814 0.8682; 0.6482 0.1133 0.1484; 0.6018 0.1152 0.4016; 0.6415 0.1271 0.6514; 0.5979 0.1226 0.8974; 0.5776 0.3548 0.1207; 0.6714 0.3492 0.3633; 0.5862 0.3771 0.6200; 0.6584 0.3678 0.8741; 0.6457 0.6107 0.1525; 0.6026 0.6095 0.4139; 0.6575 0.6432 0.6708; 0.5946 0.6238 0.9002; 0.5851 0.8600 0.1359; 0.6595 0.8583 0.3857; 0.5765 0.8673 0.6431; 0.6629 0.8633 0.8851; 0.9038 0.1095 0.1415; 0.8513 0.1337 0.3934; 0.8932 0.1417 0.6454; 0.8465 0.1461 0.8901; 0.8360 0.3776 0.1278; 0.9232 0.3909 0.3715; 0.8327 0.4009 0.6142; 0.9139 0.3948 0.8688; 0.8994 0.6200 0.1518; 0.8548 0.6347 0.4005; 0.9036 0.6364 0.6492; 0.8522 0.6374 0.8999; 0.8370 0.8658 0.1430; 0.9116 0.8908 0.3790; 0.8283 0.8997 0.6250; 0.9167 0.9015 0.8772"}}, "notes_on_the_results": {"doubts": ["In LDA the band with the layers changing roles settled on another way than in r²SCAN+rVV10, so its top (32.4 meV per formula unit) isn't counted as this route's barrier.", "In r²SCAN+rVV10 the band with the layers changing roles turns sharply at its highest image, which thus wasn't climbing when the band ended. So that barrier is only that image's height, and may be no saddle's."]}, "run_times": ["tighter r²SCAN+rVV10 relaxations of the phases in our DFT code, 12 runs (96 atoms): 47 to 699 s each on 8 vCPUs (AMD EPYC, Intel Xeon).", "one route's r²SCAN+rVV10 relaxations and elastic bands in our DFT code, with starts and steps from PET-MAD, 4 runs (96 atoms): 515 to 982 s each on 8 vCPUs (AMD EPYC).", "a search for paths with PET-MAD, and its r²SCAN+rVV10 saddles in our DFT code, 2 runs (96 atoms): 1,698 to 2,507 s each on 8 vCPUs (AMD EPYC, Intel Xeon).", "r²SCAN+rVV10 single points in our DFT code, with a search for lower electronic states and Bader charges (96 atoms): 1,229 s on 8 vCPUs (AMD EPYC).", "the phases, bands and saddle relaxed again in r²SCAN, in our DFT code, with steps from PET-MAD (96 atoms): 2,431 s on 8 vCPUs (Intel Xeon).", "tighter r²SCAN relaxations of the phases in our DFT code (96 atoms): 201 s on 8 vCPUs (AMD EPYC).", "r²SCAN single points in our DFT code, with a search for lower electronic states (96 atoms): 1,125 s on 8 vCPUs (Intel Xeon).", "the phases, bands and saddle relaxed again in PBEsol, in our DFT code, with steps from PET-MAD (96 atoms): 1,246 s on 8 vCPUs (Intel Xeon).", "tighter PBEsol relaxations of the phases in our DFT code (96 atoms): 636 s on 8 vCPUs (Intel Xeon).", "PBEsol single points in our DFT code, with a search for lower electronic states (96 atoms): 222 s on 8 vCPUs (Intel Xeon).", "the phases, bands and saddle relaxed again in LDA, in our DFT code, with steps from PET-MAD (96 atoms): 2,259 s on 8 vCPUs (AMD EPYC).", "tighter LDA relaxations of the phases in our DFT code (96 atoms): 184 s on 8 vCPUs (Intel Xeon).", "LDA single points in our DFT code, with a search for lower electronic states (96 atoms): 207 s on 8 vCPUs (Intel Xeon).", "HSE06 single points in our DFT code, with a search for lower electronic states (96 atoms): 1,400 s on 16 vCPUs (AMD EPYC).", "r²SCAN+rVV10 single points in our DFT code, with a search for lower electronic states and Berry phases (96 atoms): 2,396 s on 8 vCPUs (Intel Xeon).", "r²SCAN single points in our DFT code, with a search for lower electronic states and Berry phases (96 atoms): 2,044 s on 8 vCPUs (Intel Xeon).", "PBEsol single points in our DFT code, with a search for lower electronic states and Berry phases (96 atoms): 525 s on 8 vCPUs (Intel Xeon).", "LDA single points in our DFT code, with a search for lower electronic states and Berry phases (96 atoms): 334 s on 8 vCPUs (AMD EPYC).", "r²SCAN+rVV10 single points in our DFT code, with a search for lower electronic states, 3 runs (96 atoms): 128 to 471 s each on 8 vCPUs (AMD EPYC, Intel Xeon).", "HSE06 single points in our DFT code, with a search for lower electronic states (96 atoms): 81 s on one H100."]}